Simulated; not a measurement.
{"defect": "O in place of C", "passivant": "H", "place": "3.3 Å into the 4H-SiC from interface 1, the Si face, (0001), of 4H-SiC under nitrided SiO₂", "stack": "nitrided SiO₂ on the polar faces of 4H-SiC", "series": ["H beside an impurity on one C site of 4H-SiC (at C131) in a stack of nitrided SiO₂ on the polar faces of 4H-SiC, by the impurity", "H beside O on the C site of 4H-SiC in a stack of nitrided SiO₂ on the polar faces of 4H-SiC, by its depth at interface 1, the Si face, (0001), of 4H-SiC under nitrided SiO₂"], "model": "The clean cell has 283 atoms and is 11.1 × 11.1 Å in the plane. It repeats 15 Å of 4H-SiC and 12 Å of amorphous SiO₂, with no vacuum. In the plane the 4H-SiC has r²SCAN's lattice constant (a = 3.078 Å). The film is one small, fully bonded network of about 2.3 g/cm³, which stands in for the glass. It has five N atoms near interface 1, but its band edges and permittivity are taken as the pure oxide's. Interface 1 has six Si–O and five Si–N bonds to the film, with one C adatom on three Si. Interface 2 has three C–Si and three C–O bonds to the film, with eight threefold N atoms in place of C. The cell is one of 48 networks that were annealed by switching bonds under a model of springs, with three H atoms on chosen sorts of site. The learned potential PET-MAD relaxed the lowest, and r²SCAN chose among eight for a low energy, a clean gap, a small field in the channel and a usual density. The cell was aged until 47 anneals and pushes with PET-MAD proposed nothing that r²SCAN put 0.01 eV lower. r²SCAN then relaxed its atoms and its period. A real interface has many local structures, and this is only one.", "method": "Plane-wave PAW DFT in our DFT code, with waves that fade out about a cutoff of 510 eV and end at 561, the one k-point (¼, ¼, ¼) and 0.01 eV of Gaussian smearing. The meta-GGA r²SCAN and the screened hybrid HSE06 each relaxed all the atoms, at a fixed lattice. The learned potential PET-MAD, which knows no charge, relaxed 48 starts of the bare defect and 82 with the passivant, and proposed their forms. Rough neutral single points, and then the relaxed states' orbitals, suggested which charges could be stable with the Fermi level between about -0.3 and 3.4 eV on HSE06's scale below. No charge past ±4 was tried, nor past ±2 in a cell that differs from the clean one only by an O atom or an added H. r²SCAN relaxed the likeliest forms, and any that were built by rule, with the charge +2, +1 or 0 when bare and +3, +2, +1, 0 or −1 with the passivant. In each charge that the bare defect or the passivated one held, it also relaxed any new form among the lowest two that another learned potential found from those forms and 32 or more distortions. For the bare and the passivated defect that search had two rounds, whose starts and forms are counted together, repeats included. The second had more and other distortions, and handed up to twice as many forms to r²SCAN. HSE06 relaxed the lowest of them, and further starts. Each charge's lowest state was then solved again with a free spin and a search for lower electronic states. A charge counts only if it stays at the defect, and its periodic images are removed by this study's own solution of Komsa and Pasquarello's model for layered dielectrics. The single points are only of the charges that HSE06 holds. So small a cell can't show a shallow level. A layer's band edges are calculated apart, in the same functional on a k-mesh, and lined up by the potential at its inner atoms. They are the bulk material's, and lack a thin layer's confinement, though a monolayer's are those of the lone sheet. A crystal's have r²SCAN's shift from spin–orbit coupling, which nothing else has, and a glass's lie in the tails of its bands. No energy has vibrations or temperature.", "known_errors": "Against 10 measured activation energies of H₂'s reaction with dangling bonds and of the H's loss, with zero-point terms, HSE06 was 0.35 eV off on average (16% of their size). That missed our marks, but beat predicting no change between like cases. The others' mean misses were: HISS 0.36 eV (17%), r²SCAN 0.39 eV (18%). At the Si and Ge of a channel, its barriers counted from H₂ in the gas were on average 0.33 eV too low (21%), and its energies to free an H atom 0.48 eV too high (18%). Some of the measured barriers count from H₂ dissolved in the oxide, which could move that first error by 0.1 eV (6%) either way. Those are all in Si, SiGe, SiC or SiO₂, and no other material's, passivant's or step's energy was checked. r²SCAN's anharmonic X–H stretches were on average 2.6% from 12 measured ones, some of them on free surfaces. That failed our check, as it did no better between like cases than predicting no change. Against 10 measured levels of dangling bonds at Si and SiC under SiO₂, HSE06 was 0.58 eV off on average (28% of the gap). That failed our check, as it did no better between like cases than predicting no change. On Si its +1/0 levels were on average 0.31 eV too low (28%), and its 0/−1 levels 0.13 eV too high (12%). On SiC those of a C adatom over a second-layer C, which may not be the measured centre, were 2.01 eV too high (62%). On the hollow site, which was tried afterwards, its +1/0 level was 0.43 eV too low (13%), and its 0/−1 level 0.92 eV too high (28%). Against 46 measured levels of main-group defects in bulk crystals, placed in the middle of such stacks' channels, HSE06 gave a value for 43, and was 0.13 eV off on average (7% of the gap). That missed our marks, but beat predicting no change between like cases. Against 24 measured levels of transition metals placed likewise, HSE06 was 0.18 eV off on average (13% of the gap). That passed our check. Against 9 measured levels in insulators, which are less surely assigned, HSE06 gave a value for 7, and was 0.54 eV off on average (8% of the insulator's calculated gap), mostly too low. That missed our marks, but beat predicting no change between like cases. Against 36 measured valence offsets at insulators, HSE06 was 0.73 eV off on average (36% of their size), mostly too low. That missed our marks, but beat predicting no change between like cases. HSE06's isotropic hyperfine couplings were a median of 22% from 9 measured ones. That missed our marks, but beat predicting no change between like cases. A 4×4 k-mesh moved r²SCAN's formation energies of seven defects by up to 0.03 eV (about 1%) in a stack on Si that is 12 Å wide, and a Si vacancy's by 0.18 eV (about 5%) in one of 11 Å. The search for forms had one round unless the method says two, and it can miss a lower one, above all in a glass. After one round, a harder search put some charge over 0.1 eV lower in r²SCAN in 18 of 70 random defects, by 0.55 eV on average (19% of those formation energies) and up to 1.3. After two, a third round did so in 8 of 50 others, by 0.47 eV on average (23% of those formation energies) and up to 1.0. A state with fewer than two unpaired electrons had our DFT code's light search for lower electronic states, and its standard one lowered none of 180 such states. In 139 defects, VASP's r²SCAN levels on the same structures differed by 0.02 eV on average (0.8% of the first layer's HSE06 gap). In 73 cases drawn at random, a wider search from another seed found a passivated form over 0.1 eV lower in r²SCAN for 21, by up to 3.44 eV (74% of its binding energy). In 69 cases, VASP's r²SCAN binding energy on the same structures differed by 0.03 eV on average (0.5%).", "notes": ["The lone interstitial: In HSE06's charge +1 it brings the new bonds Si106–H284 and C121–H284. In HSE06's charge −1 it brings the new bonds Si76–H284, Si81–H284, Si87–H284 and Si116–H284.", "With the passivant: At a level outside the gap of 4H-SiC, one of the two charges would in time give its carrier to those bands. It stays at the defect here, since this thin cell's gap is wider or its own atoms hold it.", "The interstitial H that some binding energies count from isn't at the named place in every charge. In HSE06 its charge −1 lies 7.1 Å into the 4H-SiC."], "conventions": "Edges, levels and orbitals count from each functional's own valence edge of 4H-SiC, where that layer comes nearest to the bare defect, though a lone interstitial inside that layer counts from the edge at its own place. A built-in field makes that edge vary with depth, which moves any energy that changes the charge. A binding energy is what it takes to remove the passivant, and a reaction energy is negative where passivation gives energy off. An energy at an edge or at mid-gap has the Fermi level there in 4H-SiC, and each defect in its lowest held charge. Atoms keep their numbers in the clean stack, added ones follow those, and z runs across the layers. Each near atom is at its periodic image nearest the defect, so a bond may cross the cell's edge. An IAO charge is an atom's charge in our DFT code's intrinsic atomic orbitals.", "band_edges_eV": {"HSE06": {"4H-SiC": {"valence": 0.0, "conduction": 3.13}, "amorphous SiO₂": {"valence": -2.52, "conduction": 4.95}}, "HISS": {"4H-SiC": {"valence": 0.0, "conduction": 3.67}, "amorphous SiO₂": {"valence": -2.9, "conduction": 5.64}}, "TASK": {"4H-SiC": {"valence": 0.0, "conduction": 2.96}, "amorphous SiO₂": {"valence": -2.35, "conduction": 6.15}}, "r²SCAN": {"4H-SiC": {"valence": 0.0, "conduction": 2.6}, "amorphous SiO₂": {"valence": -2.09, "conduction": 4.27}}, "G₀W₀ from HSE06, in the bulk crystal, on HSE06's scale, with no like correction to the defect's levels": {"known_error": "G₀W₀'s edges aren't shown to be better than the hybrids'. It has no vertex terms or vibrations, its gap of Si is 1.41 eV, or 26% over the 1.12 measured at room temperature, and a start from r²SCAN made seven crystals' gaps 6 to 15% narrower.", "4H-SiC": {"valence": -0.68, "conduction": 3.01}}}, "binding_energy_eV": {"against a free H atom": {"with both in charge +2": {"HSE06": -0.71, "HISS": -0.84, "r²SCAN": -0.55}, "with both in charge +1": {"HSE06": 2.34, "HISS": 2.42, "r²SCAN": 2.37}, "with both in charge 0": {"HSE06": 1.77, "HISS": 1.81, "r²SCAN": 1.97}, "at the valence edge": {"HSE06": 0.87, "HISS": 1.09, "r²SCAN": 0.89}, "at mid-gap": {"HSE06": 2.04, "HISS": 2.08, "r²SCAN": 2.19}, "at the conduction edge": {"HSE06": 1.91, "HISS": 1.97, "r²SCAN": 1.97}}, "against interstitial H, as found at one place 4.9 Å into the 4H-SiC": {"at the valence edge, where HSE06 gives that the charge +1": {"HSE06": -0.78, "r²SCAN": -0.43}, "at mid-gap, where HSE06 gives that the charge +1": {"HSE06": 1.95, "r²SCAN": 2.17}, "at the conduction edge, where HSE06 gives that the charge −1": {"HSE06": 0.68, "r²SCAN": 0.82}}}, "reaction_energy_at_mid-gap_eV": {"exchanging atoms with H₂ molecules": {"HSE06": 0.23, "HISS": 0.18, "r²SCAN": 0.14}}, "effect on the gap of 4H-SiC": {"bare, it has a deep level in the gap; with the passivant, it has a deep level in the gap": ["HSE06", "HISS", "TASK", "r²SCAN"]}, "lowest_held_charges_as_the_Fermi_level_rises_through_that_gap": {"bare": {"HSE06": ["+2", "+1", "0"], "HISS": ["+2", "+1", "0"], "TASK": ["+2", "+1", "0"], "r²SCAN": ["+2", "+1", "0"]}, "passivated": {"HSE06": ["+3", "+1", "0", "−1"], "HISS": ["+3", "+1", "0", "−1"], "TASK": ["+1", "0", "−1"], "r²SCAN": ["+1", "0"]}}, "charge_transition_levels_eV": {"bare": {"+2/+1": {"HSE06": 1.88, "HISS": 2.18, "TASK": 1.74, "r²SCAN": 1.48}, "+1/0": {"HSE06": 2.3, "HISS": 2.72, "TASK": 2.15, "r²SCAN": 1.98}}, "passivated": {"+3/+2, which are never the lowest together in HSE06": {"HSE06": 1.59, "HISS": 1.93, "TASK": 1.28, "r²SCAN": 1.11}, "+3/+1": {"HSE06": 0.2, "HISS": 0.42, "TASK": -0.13, "r²SCAN": -0.16}, "+2/+1, which are never the lowest together in HSE06": {"HSE06": -1.18, "HISS": -1.08, "TASK": -1.54, "r²SCAN": -1.44}, "+1/0": {"HSE06": 2.87, "HISS": 3.33, "TASK": 2.66, "r²SCAN": 2.38}, "0/−1": {"HSE06": 3.0, "HISS": 3.52, "TASK": 2.71, "r²SCAN": 2.64}}}, "agreement_of_the_functionals": {"spread_of_the_binding_energy_at_mid-gap": "0.15 eV, or 7% of HSE06's binding energy", "all_give_the_reaction_with_the_elements_one_sign": true}, "bare_at_mid-gap_in_HSE06": [{"charge": "+2", "net_spin_moment_mu_B": 0, "atoms": [{"atom": "O284", "bonds_angstrom": {"Si147": 1.945, "Si136": 1.984, "Si141": 2.006, "Si116": 2.14}, "bond_angles_degrees": [107.3, 107.7, 108.9, 110.3, 110.6, 111.8], "iao_charge": -0.74}], "new_bonds_angstrom": {"Si116–O284": 2.14, "Si136–O284": 1.98, "Si141–O284": 2.01, "Si147–O284": 1.94}, "largest_move_of_a_host_atom_angstrom": {"within 5 Å": 0.19, "beyond": 0.03}, "localised_orbitals": [{"eV": 2.32, "spin": "both", "filling": 0.0, "share_on_the_near_atoms": 0.59, "largest_shares": {"Si116": 0.1, "O284": 0.09, "Si136": 0.08, "Si141": 0.07}}], "included_correction_for_periodic_images_eV": 0.29}], "passivated_in_HSE06": [{"charge": "+3", "net_spin_moment_mu_B": 0, "atoms": [{"atom": "O284", "bonds_angstrom": {"Si141": 1.847, "Si147": 1.892, "Si136": 1.928}, "bond_angles_degrees": [113.3, 113.5, 114.0], "iao_charge": -0.76}, {"atom": "H285", "bonds_angstrom": {"C124": 1.106, "Si138": 1.734}, "bond_angles_degrees": [131.7], "iao_charge": 0.15}, {"atom": "C124", "bonds_angstrom": {"H285": 1.106, "Si141": 1.855, "Si150": 1.893, "Si109": 1.915}, "bond_angles_degrees": [88.0, 90.0, 113.4, 114.1, 118.1, 130.3], "iao_charge": -0.94, "iao_charge_in_the_clean_stack": -1.05}, {"atom": "Si138", "bonds_angstrom": {"H285": 1.734, "C134": 1.822, "C153": 1.85, "C123": 1.852}, "bond_angles_degrees": [73.9, 101.6, 111.3, 114.1, 120.2, 122.2], "iao_charge": 1.14, "iao_charge_in_the_clean_stack": 1.05}], "new_bonds_angstrom": {"C124–H285": 1.11, "Si136–O284": 1.93, "Si138–H285": 1.73, "Si141–O284": 1.85, "Si147–O284": 1.89}, "broken_bonds_angstrom": {"C124–Si138": 2.6}, "largest_move_of_a_host_atom_angstrom": {"within 5 Å": 0.46, "beyond": 0.08}, "localised_orbitals": [{"eV": 1.86, "spin": "both", "filling": 0.0, "share_on_the_near_atoms": 0.49, "largest_shares": {"Si116": 0.16, "O284": 0.07, "Si138": 0.05, "Si136": 0.04}}], "included_correction_for_periodic_images_eV": 0.62}, {"charge": "+2", "net_spin_moment_mu_B": 1, "atoms": [{"atom": "O284", "bonds_angstrom": {"Si141": 1.833, "Si136": 1.84, "Si147": 1.867}, "bond_angles_degrees": [116.2, 116.6, 119.9], "iao_charge": -0.78}, {"atom": "H285", "bonds_angstrom": {"C124": 1.099, "Si109": 1.702}, "bond_angles_degrees": [140.9], "iao_charge": 0.12}, {"atom": "Si116", "bonds_angstrom": {"C102": 1.845, "C91": 1.847, "C96": 1.854}, "bond_angles_degrees": [114.0, 114.6, 116.1], "iao_charge": 0.77, "iao_charge_in_the_clean_stack": 1.05}, {"atom": "Si109", "bonds_angstrom": {"H285": 1.702, "C105": 1.803, "C96": 1.804, "C93": 1.821}, "bond_angles_degrees": [82.1, 100.7, 108.4, 116.7, 118.5, 119.8], "iao_charge": 1.13, "iao_charge_in_the_clean_stack": 1.05}, {"atom": "C124", "bonds_angstrom": {"H285": 1.099, "Si141": 1.848, "Si150": 1.884, "Si138": 1.93}, "bond_angles_degrees": [83.0, 109.5, 111.0, 115.2, 115.3, 118.7], "iao_charge": -0.91, "iao_charge_in_the_clean_stack": -1.05}], "new_bonds_angstrom": {"Si109–H285": 1.7, "C124–H285": 1.1, "Si136–O284": 1.84, "Si141–O284": 1.83, "Si147–O284": 1.87}, "broken_bonds_angstrom": {"Si109–C124": 2.65}, "largest_move_of_a_host_atom_angstrom": {"within 5 Å": 0.48, "beyond": 0.08}, "hirshfeld_spins": {"Si116": 0.39, "O284": 0.09}, "hyperfine_couplings_MHz": [{"atom": "Si116", "isotope": "Si-29", "isotropic": -321.0, "principal_values": [-454.9, -254.3, -253.7]}, {"atom": "O284", "isotope": "O-17", "isotropic": -159.6, "principal_values": [-180.8, -149.0, -149.0]}, {"atom": "Si109", "isotope": "Si-29", "isotropic": -14.1, "principal_values": [-26.0, -8.4, -7.9]}, {"atom": "C102", "isotope": "C-13", "isotropic": 7.5, "principal_values": [3.4, 3.6, 15.6]}], "localised_orbitals": [{"eV": 1.0, "spin": "up", "filling": 1.0, "share_on_the_near_atoms": 0.59, "largest_shares": {"Si116": 0.35, "O284": 0.1, "C102": 0.06}}, {"eV": 2.26, "spin": "down", "filling": 0.0, "share_on_the_near_atoms": 0.52, "largest_shares": {"Si116": 0.14, "Si109": 0.13, "O284": 0.04, "H285": 0.04}}, {"eV": 2.46, "spin": "up", "filling": 0.0, "share_on_the_near_atoms": 0.5, "largest_shares": {"Si109": 0.2, "H285": 0.05, "C124": 0.04, "C96": 0.04}}], "included_correction_for_periodic_images_eV": 0.29}, {"charge": "+1", "net_spin_moment_mu_B": 0, "atoms": [{"atom": "O284", "bonds_angstrom": {"Si116": 1.758, "Si147": 1.798, "Si141": 1.934}, "bond_angles_degrees": [115.8, 119.6, 123.5], "iao_charge": -0.81}, {"atom": "H285", "bonds_angstrom": {"Si136": 1.455}, "iao_charge": -0.18}], "new_bonds_angstrom": {"Si116–O284": 1.76, "Si136–H285": 1.46, "Si141–O284": 1.93, "Si147–O284": 1.8}, "largest_move_of_a_host_atom_angstrom": {"within 5 Å": 0.4, "beyond": 0.16}, "included_correction_for_periodic_images_eV": 0.07, "near_atoms_angstrom": {"O284": [0.63, -0.2, -0.54], "H285": [-0.7, 0.23, 0.7], "Si141": [-0.24, -1.66, 0.39], "Si147": [1.99, 0.59, 0.33], "Si136": [-1.36, 1.53, 0.66], "Si116": [0.27, 0.07, -2.24], "C156": [-0.29, -1.57, 2.26], "C124": [-1.94, -2.03, -0.24], "C162": [1.81, 0.62, 2.2], "C121": [-2.89, 0.94, -0.22], "C128": [1.05, -2.86, -0.22], "C91": [-1.05, 1.3, -2.74], "C96": [-0.22, -1.62, -2.78], "C151": [-1.2, 1.51, 2.59], "C125": [2.28, 2.32, -0.26], "C132": [3.23, -0.64, -0.24], "Si150": [-3.23, -0.79, 0.41], "Si172": [-1.56, -0.32, 3.02], "C102": [1.94, 0.62, -2.8]}}, {"charge": "0", "net_spin_moment_mu_B": 1, "atoms": [{"atom": "O284", "bonds_angstrom": {"Si116": 1.641, "Si147": 1.671}, "bond_angles_degrees": [138.2], "iao_charge": -0.9}, {"atom": "H285", "bonds_angstrom": {"Si141": 1.586, "Si136": 1.707}, "bond_angles_degrees": [170.8], "iao_charge": -0.17}, {"atom": "Si136", "bonds_angstrom": {"H285": 1.707, "C121": 1.894, "C122": 1.917, "C151": 1.949}, "bond_angles_degrees": [86.3, 89.0, 106.2, 116.1, 119.5, 137.0], "iao_charge": 0.81, "iao_charge_in_the_clean_stack": 1.05}], "new_bonds_angstrom": {"Si116–O284": 1.64, "Si136–H285": 1.71, "Si141–H285": 1.59, "Si147–O284": 1.67}, "largest_move_of_a_host_atom_angstrom": {"within 5 Å": 0.24, "beyond": 0.09}, "hirshfeld_spins": {"Si136": 0.27, "Si141": 0.12, "O284": 0.05, "C122": 0.04}, "hyperfine_couplings_MHz": [{"atom": "Si136", "isotope": "Si-29", "isotropic": -455.2, "principal_values": [-542.8, -413.3, -409.4]}, {"atom": "Si141", "isotope": "Si-29", "isotropic": -214.6, "principal_values": [-260.4, -192.1, -191.4]}, {"atom": "H285", "isotope": "H-1", "isotropic": -53.3, "principal_values": [-71.9, -69.5, -18.6]}, {"atom": "C122", "isotope": "C-13", "isotropic": 45.2, "principal_values": [42.2, 42.6, 50.9]}], "localised_orbitals": [{"eV": 2.41, "spin": "up", "filling": 1.0, "share_on_the_near_atoms": 0.65, "largest_shares": {"Si136": 0.23, "H285": 0.1, "Si141": 0.08, "C122": 0.06}}], "included_correction_for_periodic_images_eV": 0.0}, {"charge": "−1", "net_spin_moment_mu_B": 0, "atoms": [{"atom": "O284", "bonds_angstrom": {"Si116": 1.676, "Si141": 1.821, "Si147": 1.987}, "bond_angles_degrees": [107.5, 119.7, 132.1], "iao_charge": -0.85}, {"atom": "H285", "bonds_angstrom": {"Si141": 1.632, "Si136": 1.648}, "bond_angles_degrees": [140.0], "iao_charge": -0.26}], "new_bonds_angstrom": {"Si116–O284": 1.68, "Si136–H285": 1.65, "Si141–O284": 1.82, "Si141–H285": 1.63, "Si147–O284": 1.99}, "largest_move_of_a_host_atom_angstrom": {"within 5 Å": 0.26, "beyond": 0.09}, "localised_orbitals": [{"eV": 1.92, "spin": "both", "filling": 1.0, "share_on_the_near_atoms": 0.61, "largest_shares": {"Si136": 0.19, "Si147": 0.16, "C122": 0.09, "O284": 0.07}}], "included_correction_for_periodic_images_eV": 0.07}], "hydrogen's_vibrations_in_r²SCAN": {"charge": "+1", "stretches_with_only_that_bond's_atoms_moving_per_cm": [{"bond": "Si136–H285", "length_angstrom": 1.467, "with_H": {"harmonic": 2246, "anharmonic_fundamental": 2199}, "with_D": {"harmonic": 1616, "anharmonic_fundamental": 1591}}], "harmonic_modes_of_its_H_with_all_other_atoms_held_per_cm": [743, 1046, 2268], "their_zero_point_energy_eV": {"H": 0.252, "D": 0.178}}, "higher_forms_with_the_passivant": {"charge +3": {"r²SCAN": [{"eV_higher": 0.04, "net_spin_moment_mu_B": 0, "new_bonds_angstrom": {"C124–H285": 1.11, "Si136–O284": 1.94, "Si138–H285": 1.69, "Si141–O284": 1.85, "Si147–O284": 1.89}, "broken_bonds_angstrom": {"C124–Si138": 2.69}}, {"eV_higher": 0.91, "net_spin_moment_mu_B": 0, "new_bonds_angstrom": {"Si141–O284": 1.96, "Si147–O284": 1.94, "O284–H285": 0.98}}]}, "charge +2": {"HSE06": [{"eV_higher": 0.07, "net_spin_moment_mu_B": 1, "new_bonds_angstrom": {"C124–H285": 1.11, "Si136–O284": 1.83, "Si138–H285": 1.73, "Si141–O284": 1.79, "Si147–O284": 1.83}, "broken_bonds_angstrom": {"C124–Si138": 2.59}}], "r²SCAN": [{"eV_higher": 0.07, "net_spin_moment_mu_B": 1, "new_bonds_angstrom": {"C124–H285": 1.1, "Si136–O284": 1.98, "Si138–H285": 1.8, "Si141–O284": 1.88, "Si147–O284": 1.88}, "broken_bonds_angstrom": {"C124–Si138": 2.9}}]}, "charge +1": {"HSE06": [{"eV_higher": 0.17, "net_spin_moment_mu_B": 0, "new_bonds_angstrom": {"Si116–O284": 1.75, "Si136–O284": 2.01, "Si136–H285": 1.77, "Si141–H285": 1.51, "Si147–O284": 1.76}}], "r²SCAN": [{"eV_higher": 0.15, "net_spin_moment_mu_B": 0, "new_bonds_angstrom": {"Si116–O284": 1.74, "Si136–O284": 2.08, "Si136–H285": 1.72, "Si141–H285": 1.54, "Si147–O284": 1.75}}, {"eV_higher": 0.25, "net_spin_moment_mu_B": 0, "new_bonds_angstrom": {"Si116–H285": 1.42, "Si136–O284": 1.81, "Si141–O284": 1.78, "Si147–O284": 1.91}}, {"eV_higher": 3.1, "net_spin_moment_mu_B": 0, "new_bonds_angstrom": {"C124–H285": 1.09, "Si136–O284": 1.85, "Si141–O284": 1.87, "Si147–O284": 1.87}, "broken_bonds_angstrom": {"Si109–C124": 2.94}}]}, "charge 0": {"HSE06": [{"eV_higher": 0.18, "net_spin_moment_mu_B": 1, "new_bonds_angstrom": {"Si116–H285": 1.51, "Si136–O284": 1.63, "Si147–O284": 1.64}}], "r²SCAN": [{"eV_higher": 0.19, "net_spin_moment_mu_B": 1, "new_bonds_angstrom": {"Si116–H285": 1.52, "Si136–O284": 1.63, "Si147–O284": 1.64}}, {"eV_higher": 0.79, "net_spin_moment_mu_B": 1, "new_bonds_angstrom": {"Si116–H285": 1.55, "Si136–O284": 1.82, "Si141–O284": 1.86, "Si147–O284": 1.81}}]}, "charge −1": {"HSE06": [{"eV_higher": 0.04, "net_spin_moment_mu_B": 0, "new_bonds_angstrom": {"Si116–O284": 1.64, "Si136–H285": 1.45, "Si147–O284": 1.66}}], "r²SCAN": [{"eV_higher": 0.1, "net_spin_moment_mu_B": 0, "new_bonds_angstrom": {"Si116–H285": 1.43, "Si136–O284": 1.64, "Si147–O284": 1.65}}]}}, "run_times": ["r²SCAN relaxation in our DFT code, 20 runs (283 to 284 atoms): 42 to 168 s each on 16 vCPUs (AMD EPYC).", "search of the defect's forms with the learned potential PET-MAD, 6 runs (283 to 284 atoms): 315 to 948 s each on 16 vCPUs (AMD EPYC, Intel Xeon).", "r²SCAN single point with a search for lower states in our DFT code, 4 runs (283 to 284 atoms): 96 to 129 s each on 16 vCPUs (AMD EPYC).", "r²SCAN rough single points on the proposed forms in our DFT code, 15 runs (283 to 284 atoms): 34 to 165 s each on 16 vCPUs (AMD EPYC, AMD EPYC 9755, Intel Xeon).", "r²SCAN relaxation in our DFT code, 50 runs (283 to 284 atoms): 10 to 30 s each on one H100.", "relaxations with a learned potential, and not DFT, 22 runs (283 to 284 atoms): 7 to 27 s each on one shared H100.", "r²SCAN single point with a search for lower states in our DFT code, 8 runs (283 to 284 atoms): 11 to 18 s each on one H100.", "HSE06 relaxation in our DFT code, 6 runs (283 to 284 atoms): 188 to 584 s each on 16 vCPUs (AMD EPYC).", "HSE06 single point with a search for lower states in our DFT code, 10 runs (283 to 284 atoms): 31 to 45 s each on one H100.", "HSE06 relaxation in our DFT code, 14 runs (283 to 284 atoms): 15 to 32 s each on one H100.", "HISS single point with a search for lower states in our DFT code, 8 runs (283 to 284 atoms): 46 to 69 s each on one H100.", "HISS single point with a search for lower states in our DFT code (283 atoms): 56 s on one H200.", "TASK single point with a search for lower states in our DFT code, 8 runs (283 to 284 atoms): 11 to 14 s each on one H100.", "TASK single point with a search for lower states in our DFT code (283 atoms): 86 s on 16 vCPUs (AMD EPYC).", "r²SCAN displacements of hydrogen in our DFT code (284 atoms): 552 s on 16 vCPUs (AMD EPYC 9755).", "HSE06 relaxation in our DFT code (284 atoms): 21 s on one H200.", "HSE06 single point with a search for lower states in our DFT code, 2 runs (284 atoms): 29 to 39 s each on one H200."]}